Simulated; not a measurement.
{"material": "amorphous SiO₂/largely crystalline HfO₂ with an oxide layer of 50% Ba and 50% Li", "family": "dipole layers between amorphous silica and largely crystalline hafnia", "design": {"dopant": "Li", "codopant": "Ba", "share": 50}, "added_cations_1e14_per_cm2": {"Ba": 3.63, "Li": 3.63}, "method": "Learned potentials made this structure. NEP89 quenched the two films, and PET-MAD relaxed them, and then, with every mass set to 25 u, melted the middle of the stack at 5000 K, held it at 3200 K for 4.5 ps, cooled it to 1400 K in 9 ps and then to 100 K, and relaxed it. r²SCAN at 500 eV (PAW, Γ point, dipole correction) then relaxed it for up to 12 steps, towards 0.12 eV/Å. Atoms tagged 0 stayed where the potentials put them, and those tagged 2 moved as one body. The undoped stacks' and crystalline oxides' values were calculated beforehand in the DFT code, with the same PAW files. A threshold shift is the vacuum step of a blank, which is the same stack with a layer of HfO₂, less this stack's.", "check_against_measurements": "This method missed its check: for six elements, differences between mean shifts were 0.32 V off, where 0.25 was allowed and predicting no change gives 0.44. That supports a large change's direction, and not its size. The other quantities are unchecked. No measured shift was compared for Ba. No measured shift was compared for Li.", "limits": "There is no silicon channel, gate metal or fixed charge, and the layer was put at the interface by hand. The potentials have no explicit long-range electrostatics. PET-MAD's energies favour large dipoles more than r²SCAN's do, so it probably exaggerates differences between layers. The slab's free faces can set its gap. The melt's height is fixed by an assumed volume for each oxide, which the added thickness mostly repeats.", "note": "This is one small glass. Its step scatters from glass to glass by 0.6 to 1.2 V, depending on the layer, so only the mean of many is a prediction. A state's shares are as the DFT code divides it among the atoms, and another division would give other shares.", "zero_of_the_shifts": "The blank only adds HfO₂ to HfO₂, which should shift nothing, yet its vacuum step lies 0.26 ± 0.05 V from that of the stack with no layer, for an unknown cause. So the zero of these shifts is unsure by about that much, and those from the blank were mostly more negative than the measured ones.", "threshold_shift_of_all_cells_V": {"mean": -1.158, "standard_error": 0.077, "cells": 126, "mean_from_the_stack_with_no_layer": -0.893}, "r2SCAN": {"vacuum_step_hafnia_less_silica_eV": -0.734, "slab_gap_eV": 4.13, "highest_filled_state_shares": {"Si": 0.03, "O": 0.95, "Hf": 0.0, "Li": 0.01, "Ba": 0.0}, "lowest_empty_state_shares": {"Si": 0.0, "O": 0.39, "Hf": 0.61, "Li": 0.0, "Ba": 0.0}, "threshold_shift_V": -1.178, "largest_force_left_eV_per_angstrom": 0.096, "dopants": {"Ba": {"effective_coordination_number": 6.57, "oxygen_bond_angstrom": 2.798, "share_of_its_oxygens_on_Si": 0.52, "share_of_its_oxygens_on_Hf": 0.52}, "Li": {"effective_coordination_number": 3.44, "oxygen_bond_angstrom": 1.988, "share_of_its_oxygens_on_Si": 0.33, "share_of_its_oxygens_on_Hf": 0.67}}, "Si_O_Si_bridges": 46, "oxygens_on_one_Si": 5, "O_O_bonds": 0}, "structure_from_the_learned_potentials": {"cell_angstrom": [10.5, 10.5, 29.0], "elements": "Si Si O O O O Si Si O Si Si Si O O Si O O O O O Si Si Si O Si Si O O Si Si O Si O O O O O Si Si O O O O O O O O O O O Si O Si O O O Si O O O Si O O O O O O O O Si Si O O O O O O O O Hf Hf O Hf Hf O O Hf O O Hf Hf O O O Hf O O O O O O O Hf O O Hf Hf Hf Hf O O Hf Hf O O O Hf Hf O O O O O O Hf O O Hf Hf O O O O Hf O O Hf O O O Hf O Hf O Li O O Li Ba Ba Li Ba O O Li O O Ba", "tags": "01010001011101111101010101100000111011110001101110110101101000011001101012222211222222211221121212121111111222211221222111212212121221111122111111111111111111", "positions_angstrom": [[0.085, 1.847, 6.519], [1.1, 8.17, 9.544], [5.733, 1.923, 9.182], [1.243, 2.804, 12.029], [9.48, 2.924, 5.888], [9.494, 8.159, 6.459], [8.336, 3.964, 6.515], [1.632, 0.066, 11.416], [6.788, 7.422, 6.229], [2.862, 2.784, 11.47], [6.799, 1.574, 10.337], [3.526, 0.855, 13.566], [6.843, 3.628, 5.94], [3.032, 6.921, 11.894], [4.534, 7.336, 11.451], [1.744, 6.083, 14.01], [5.593, 6.134, 11.696], [9.866, 8.518, 13.44], [8.656, 5.58, 6.41], [7.701, 7.086, 13.043], [0.212, 9.227, 6.81], [0.015, 3.769, 11.688], [4.4, 2.756, 8.787], [9.33, 3.265, 12.71], [8.275, 7.118, 6.891], [8.784, 7.168, 9.984], [0.08, 0.356, 11.677], [4.267, 8.167, 5.448], [3.259, 9.254, 6.198], [3.869, 7.798, 8.566], [1.657, 8.867, 6.087], [5.261, 3.991, 6.201], [7.47, 2.049, 14.184], [8.101, 5.914, 10.787], [1.669, 9.096, 10.702], [4.216, 2.88, 5.576], [5.084, 8.583, 12.357], [5.949, 9.961, 12.457], [7.125, 5.876, 12.111], [3.65, 3.327, 10.091], [1.594, 2.156, 5.97], [10.28, 0.24, 6.323], [2.362, 7.375, 8.994], [4.707, 7.866, 9.934], [2.488, 1.228, 10.692], [8.092, 7.309, 8.511], [8.326, 1.5, 9.634], [2.523, 10.247, 12.82], [6.995, 2.607, 11.557], [3.715, 9.208, 7.768], [7.71, 3.064, 12.957], [8.537, 8.498, 10.955], [5.203, 6.975, 6.127], [7.18, 4.603, 13.096], [8.313, 3.641, 8.095], [7.426, 9.621, 13.069], [8.53, 8.47, 12.635], [0.012, 2.103, 8.121], [10.395, 7.111, 9.84], [4.516, 6.73, 7.567], [3.172, 1.799, 6.247], [5.078, 5.465, 5.501], [3.427, 1.845, 7.858], [0.599, 5.294, 11.845], [9.937, 3.604, 10.18], [3.462, 0.288, 5.691], [4.916, 3.97, 7.814], [3.839, 2.122, 12.622], [6.274, 0.186, 11.037], [9.313, 2.744, 8.989], [2.109, 5.65, 12.495], [0.502, 9.185, 8.429], [5.299, 2.307, 16.413], [4.462, 4.39, 21.739], [1.985, 2.634, 23.497], [4.794, 6.139, 23.551], [10.044, 2.632, 23.552], [1.985, 6.137, 23.498], [6.046, 2.981, 19.288], [10.056, 6.241, 17.982], [3.351, 9.636, 22.024], [7.234, 9.638, 23.496], [5.939, 7.885, 23.126], [0.687, 4.382, 23.127], [4.461, 0.887, 21.74], [1.934, 7.887, 21.538], [0.686, 7.883, 23.126], [2.895, 7.975, 17.716], [5.122, 0.239, 13.642], [0.69, 0.882, 23.127], [8.602, 9.635, 22.024], [3.65, 4.325, 17.906], [5.398, 8.113, 18.507], [9.714, 0.884, 21.739], [4.394, 2.348, 18.183], [7.184, 7.883, 21.539], [0.013, 2.828, 15.828], [1.985, 9.635, 23.497], [10.358, 0.424, 17.335], [7.236, 6.138, 23.498], [8.903, 4.474, 17.85], [3.042, 9.451, 19.882], [7.567, 4.361, 19.342], [5.38, 0.543, 18.93], [7.784, 1.534, 17.465], [1.824, 7.81, 19.495], [1.882, 4.403, 19.235], [3.35, 6.139, 22.024], [5.936, 0.885, 23.126], [4.793, 9.636, 23.551], [7.232, 2.635, 23.496], [4.093, 9.744, 18.059], [9.455, 9.185, 17.213], [10.044, 6.133, 23.549], [1.934, 4.386, 21.541], [10.336, 7.643, 16.252], [8.601, 2.633, 22.025], [8.601, 6.134, 22.024], [4.791, 2.639, 23.552], [7.985, 9.64, 19.583], [3.284, 2.872, 19.934], [8.148, 7.544, 17.681], [9.712, 4.381, 21.74], [8.538, 2.582, 19.89], [3.351, 2.638, 22.024], [7.184, 0.885, 21.54], [0.773, 2.814, 18.854], [5.936, 4.387, 23.128], [6.591, 0.932, 15.819], [7.181, 4.387, 21.541], [8.433, 6.168, 19.91], [1.934, 0.888, 21.539], [9.712, 7.884, 21.737], [7.13, 7.718, 19.375], [4.499, 6.531, 16.006], [3.23, 6.167, 19.815], [7.219, 1.068, 19.382], [0.642, 6.003, 19.705], [4.462, 7.888, 21.738], [10.044, 9.633, 23.551], [9.848, 2.384, 17.533], [0.057, 8.279, 18.758], [4.318, 6.343, 17.914], [3.044, 0.922, 17.853], [10.437, 6.986, 14.436], [3.042, 4.373, 12.265], [6.04, 5.7, 18.919], [9.376, 10.431, 10.413], [2.421, 3.774, 15.405], [2.677, 8.197, 15.036], [4.797, 4.347, 19.924], [10.297, 0.84, 14.209], [2.786, 1.156, 14.918], [8.086, 9.91, 15.885], [1.889, 1.263, 19.52], [5.257, 9.93, 16.325], [1.18, 5.254, 17.406], [6.661, 7.754, 15.502]]}, "structure_after_r2SCAN": {"cell_angstrom": [10.5, 10.5, 29.0], "elements": "Si Si O O O O Si Si O Si Si Si O O Si O O O O O Si Si Si O Si Si O O Si Si O Si O O O O O Si Si O O O O O O O O O O O Si O Si O O O Si O O O Si O O O O O O O O Si Si O O O O O O O O Hf Hf O Hf Hf O O Hf O O Hf Hf O O O Hf O O O O O O O Hf O O Hf Hf Hf Hf O O Hf Hf O O O Hf Hf O O O O O O Hf O O Hf Hf O O O O Hf O O Hf O O O Hf O Hf O Li O O Li Ba Ba Li Ba O O Li O O Ba", "tags": "01010001011101111101010101100000111011110001101110110101101000011001101012222211222222211221121212121111111222211221222111212212121221111122111111111111111111", "positions_angstrom": [[0.085, 1.847, 6.519], [1.12, 8.191, 9.552], [5.733, 1.923, 9.182], [1.322, 2.88, 11.893], [9.48, 2.924, 5.888], [9.494, 8.159, 6.459], [8.336, 3.964, 6.515], [1.68, 0.119, 11.39], [6.788, 7.422, 6.229], [2.946, 2.83, 11.448], [6.825, 1.589, 10.321], [3.638, 0.907, 13.521], [6.843, 3.628, 5.94], [3.128, 6.927, 11.75], [4.631, 7.343, 11.372], [1.998, 6.262, 13.989], [5.658, 6.114, 11.586], [9.852, 8.55, 13.465], [8.656, 5.58, 6.41], [7.689, 7.181, 12.99], [0.212, 9.227, 6.81], [0.132, 3.9, 11.578], [4.4, 2.756, 8.787], [9.459, 3.443, 12.613], [8.275, 7.118, 6.891], [8.823, 7.19, 9.964], [0.135, 0.446, 11.636], [4.267, 8.167, 5.448], [3.259, 9.254, 6.198], [3.869, 7.798, 8.566], [1.657, 8.867, 6.087], [5.261, 3.991, 6.201], [7.79, 2.182, 14.101], [8.182, 5.943, 10.792], [1.687, 9.126, 10.708], [4.216, 2.88, 5.576], [5.197, 8.557, 12.288], [6.008, 9.956, 12.411], [7.172, 5.938, 12.091], [3.673, 3.401, 10.07], [1.594, 2.156, 5.97], [10.28, 0.24, 6.323], [2.362, 7.375, 8.994], [4.774, 7.92, 9.874], [2.592, 1.244, 10.672], [8.092, 7.309, 8.511], [8.349, 1.504, 9.613], [2.511, 10.373, 12.84], [7.088, 2.636, 11.521], [3.715, 9.208, 7.768], [7.865, 3.178, 12.85], [8.601, 8.549, 10.903], [5.203, 6.975, 6.127], [7.234, 4.654, 13.051], [8.313, 3.641, 8.095], [7.505, 9.702, 13.019], [8.573, 8.519, 12.574], [0.012, 2.103, 8.121], [10.427, 7.115, 9.821], [4.516, 6.73, 7.567], [3.172, 1.799, 6.247], [5.078, 5.465, 5.501], [3.427, 1.845, 7.858], [0.756, 5.39, 11.798], [9.987, 3.683, 10.103], [3.462, 0.288, 5.691], [4.916, 3.97, 7.814], [3.947, 2.168, 12.572], [6.315, 0.198, 10.996], [9.313, 2.744, 8.989], [2.245, 5.729, 12.492], [0.502, 9.185, 8.429], [6.049, 3.002, 16.366], [5.413, 5.098, 21.702], [2.937, 3.343, 23.46], [5.746, 6.848, 23.514], [10.996, 3.341, 23.515], [2.937, 6.846, 23.461], [6.949, 3.66, 19.32], [10.983, 6.944, 17.943], [4.303, 10.345, 21.987], [8.186, 10.347, 23.459], [6.891, 8.594, 23.089], [1.639, 5.09, 23.09], [5.413, 1.596, 21.703], [2.886, 8.596, 21.501], [1.638, 8.592, 23.088], [3.783, 8.639, 17.675], [5.124, 0.186, 13.539], [1.642, 1.591, 23.09], [9.554, 10.344, 21.987], [4.571, 5.014, 17.91], [6.306, 8.801, 18.398], [10.666, 1.592, 21.702], [5.293, 3.043, 18.196], [8.136, 8.592, 21.502], [0.708, 3.324, 15.721], [2.937, 10.343, 23.46], [11.127, 1.139, 17.601], [8.187, 6.847, 23.461], [9.799, 5.19, 17.809], [4.003, 10.131, 19.835], [8.478, 5.066, 19.318], [6.349, 1.211, 18.719], [8.632, 2.33, 17.462], [2.763, 8.491, 19.476], [2.811, 5.103, 19.185], [4.302, 6.847, 21.987], [6.888, 1.594, 23.089], [5.745, 10.344, 23.514], [8.184, 3.343, 23.459], [4.933, 10.424, 17.964], [10.282, 9.899, 17.365], [10.996, 6.842, 23.512], [2.886, 5.094, 21.504], [11.172, 8.372, 16.248], [9.552, 3.341, 21.988], [9.553, 6.842, 21.987], [5.743, 3.348, 23.515], [8.901, 10.323, 19.444], [4.173, 3.558, 19.912], [9.047, 8.179, 17.702], [10.663, 5.09, 21.703], [9.474, 3.293, 19.845], [4.303, 3.347, 21.987], [8.136, 1.594, 21.503], [1.703, 3.562, 18.718], [6.888, 5.096, 23.09], [7.348, 1.544, 15.979], [8.133, 5.096, 21.504], [9.346, 6.854, 19.892], [2.886, 1.597, 21.502], [10.664, 8.593, 21.7], [7.994, 8.378, 19.347], [5.351, 7.13, 15.962], [4.169, 6.872, 19.789], [8.127, 1.781, 19.359], [1.573, 6.685, 19.662], [5.414, 8.596, 21.7], [10.996, 10.342, 23.514], [10.664, 3.1, 17.513], [0.993, 8.954, 18.759], [5.214, 7.021, 17.863], [3.924, 1.638, 17.838], [10.902, 7.388, 14.457], [3.133, 4.398, 12.349], [6.953, 6.398, 18.888], [9.425, 10.469, 10.393], [3.157, 3.989, 15.348], [3.203, 8.342, 15.079], [5.703, 5.086, 19.877], [10.714, 1.214, 14.183], [3.016, 1.261, 14.921], [8.924, 10.596, 15.986], [2.746, 1.993, 19.453], [6.046, 10.559, 16.226], [2.124, 6.006, 17.323], [7.539, 8.39, 15.563]]}, "run_times": ["melt and quench of 2 cells with the learned potential PET-MAD, 64 runs (158 atoms): 1,966 to 4,964 s each on 4 vCPUs (AMD EPYC, Intel Xeon).", "r²SCAN relaxation, 126 runs (158 atoms): 101 to 1,729 s each on 16 vCPUs (AMD EPYC, Intel Xeon).", "HSE06 single point, 4 runs (158 atoms): 410 to 620 s each on 16 vCPUs (AMD EPYC)."]}